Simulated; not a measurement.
{"formula": "AuCrSnSe3", "space_group": "Cmcm", "property": "band gap", "method": {"name": "HSE06, without phonons or spin–orbit coupling", "program": "dft", "known_error": "In our tests HSE06 left no gap in two magnets that are measured to have one of about 1 eV or more."}, "notes": ["The calculation keeps the crystal's symmetry, so it could miss a gap that needs orbitals or charges to order, or atoms to pair.", "The remaining notes are on the crystal's structure and ground state.", "Without a U, r²SCAN can turn an insulating sulfide or selenide with moments into a metal, as r²SCAN did GaV₄S₈ in our tests, though most such metals had no gap in HSE06 either.", "r²SCAN can give a metal moments that are too large, or that the real one lacks, and can choose the wrong order."], "structure": {"cell": {"a": 3.833, "b": 14.097, "c": 10.311}, "sites": [["Au", "4c", 0, 0.3368, 0.25], ["Cr", "4a", 0, 0, 0], ["Sn", "4c", 0, 0.6854, 0.25], ["Se", "4c", 0, 0.0432, 0.25], ["Se", "8f", 0, 0.3795, 0.0185]], "relaxed_in": "r²SCAN", "starting_structure": "a calculated one from the Open Quantum Materials Database"}, "values": {"band_gap_eV": 0.0}, "ground_state": {"method": "r²SCAN", "program": "dft", "energy_above_hull_meV_per_atom": 43, "band_gap_eV": 0.0, "band_gap_with_spin_orbit_eV": 0.0, "magnetic_order": "ferromagnetic"}, "notes_on_the_results": {"notes": ["The valence and conduction bands overlap, by at least 0.22 eV.", "It isn't counted as a half-metal in HSE06: the minority spin has a gap of 0.81 eV, but the Fermi level lies at or beyond its lower edge."]}, "run_times": {"this_property": ["HSE06 single point with band energies (12 atoms, 81 k-points, bands at 10 k-points, spin-polarised): 12 min on 16 vCPUs (AMD EPYC).", "HSE06 single point with band energies (12 atoms, 81 k-points, bands at 10 k-points, spin-polarised): 8.1 min on 32 vCPUs (AMD EPYC).", "PBEsol+U single point, 2 runs (12 atoms, 10 k-points, spin-polarised): 9 s each on 4 vCPUs (AMD EPYC).", "PBEsol+U search for the lowest filling of the orbitals (12 atoms, 10 k-points, spin-polarised, light settings): 2.4 min on 4 vCPUs (AMD EPYC).", "Together these used 7.6 vCPU-hours."]}}